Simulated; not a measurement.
{"formula": "Ba2Cu2TeSF2", "space_group": "P4mm", "property": "phonon spectrum", "method": {"name": "harmonic phonons by finite displacements in r²SCAN", "program": "Our DFT code for the forces and phonopy 4.13 for the interpolation, with our own scripts for the force constants and sums", "known_error": "In our tests of r²SCAN, 11 of 136 crystals with a measured structure had an imaginary mode, and in 7 crystals whose lowest mode was at 20i to 73i cm⁻¹, VASP's lay within 9 cm⁻¹ of it."}, "notes": ["The force constants are from frozen waves at 12 distinct wavevectors, on a superlattice that is at least 16 Å across.", "The LO–TO splitting is from Born charges and ε∞ found by perturbation theory in our DFT code with r²SCAN.", "The optical frequencies at Γ are without the shift of the longitudinal modes.", "The zone's boundary is listed only where a wave doubles the cell.", "The dispersion's lines are in the reciprocal axes of the conventional cell, and run from Γ up to the wave that doubles the primitive cell. A point with * is interpolated, which is least sure for the lowest branches, and can make a real mode imaginary. At ζ = 0 the longitudinal modes have their shift for that direction.", "A negative frequency is an imaginary one.", "The values leave out spin–orbit coupling.", "The remaining notes are on the crystal's structure and ground state.", "r²SCAN puts Cu's and Ag's filled d levels too high, so such a compound's gap is typically 0.6 to 1.1 eV too narrow, and can close."], "caution": "Some of these results are doubtful; see the notes after them.", "values": {"has_imaginary_modes": true, "most_imaginary_frequency_cm-1": -32, "most_imaginary_at": "Z", "highest_frequency_cm-1": 352, "optical_frequencies_at_gamma_cm-1": [-31, -31, 66, 66, 86, 87, 87, 99, 121, 121, 124, 144, 166, 166, 205, 205, 206, 207, 262, 262, 279], "highest_longitudinal_frequency_at_gamma_cm-1": 352, "frequencies_at_zone_boundary_cm-1": {"Z": [-32, -32, 38, 38, 50, 50, 57, 64, 90, 90, 99, 121, 121, 139, 149, 166, 166, 205, 205, 207, 224, 262, 262, 352], "X": [-16, 38, 47, 51, 57, 71, 79, 81, 92, 100, 126, 135, 138, 138, 149, 154, 202, 211, 224, 226, 229, 240, 266, 266], "R": [-16, 42, 48, 61, 66, 70, 70, 77, 78, 99, 135, 137, 137, 141, 144, 154, 199, 210, 227, 229, 230, 240, 263, 266], "M": [35, 38, 45, 73, 73, 82, 92, 93, 93, 107, 131, 131, 145, 145, 149, 181, 194, 206, 210, 210, 219, 219, 288, 299], "A": [35, 40, 45, 69, 69, 81, 90, 98, 98, 107, 128, 128, 146, 146, 149, 181, 194, 205, 210, 210, 218, 218, 288, 299]}, "dispersion_cm-1": {"(ζ, 0, 0)": {"ζ = 0": [-31, -30, 0, 0, 0, 66, 66, 86, 87, 87, 99, 121, 124, 140, 144, 166, 176, 205, 206, 207, 249, 262, 263, 279], "ζ = 1/8*": [-29, -21, 17, 27, 41, 66, 67, 78, 87, 98, 100, 122, 124, 139, 144, 165, 185, 205, 207, 208, 249, 260, 262, 277], "ζ = 1/4": [-25, 25, 32, 46, 64, 67, 68, 77, 84, 97, 116, 126, 128, 133, 147, 161, 199, 203, 212, 213, 244, 254, 262, 273], "ζ = 3/8*": [-19, 36, 43, 54, 59, 69, 71, 81, 94, 98, 124, 132, 133, 136, 149, 157, 202, 207, 219, 222, 235, 246, 264, 269], "ζ = 1/2": [-16, 38, 47, 51, 57, 71, 79, 81, 92, 100, 126, 135, 138, 138, 149, 154, 202, 211, 224, 226, 229, 240, 266, 266]}, "(ζ, ζ, 0)": {"ζ = 0": [-31, -30, 0, 0, 0, 66, 66, 86, 87, 87, 99, 121, 124, 140, 144, 166, 176, 205, 206, 207, 249, 262, 263, 279], "ζ = 1/8*": [-20, -18, 34, 35, 49, 65, 72, 73, 94, 98, 98, 124, 128, 137, 145, 173, 186, 202, 204, 210, 251, 253, 264, 277], "ζ = 1/4": [24, 25, 42, 61, 62, 67, 80, 90, 98, 103, 113, 128, 131, 137, 148, 191, 199, 201, 203, 213, 231, 240, 275, 283], "ζ = 3/8*": [33, 33, 39, 69, 74, 78, 87, 95, 99, 105, 127, 133, 136, 143, 150, 188, 203, 204, 208, 208, 217, 225, 285, 294], "ζ = 1/2": [35, 38, 45, 73, 73, 82, 92, 93, 93, 107, 131, 131, 145, 145, 149, 181, 194, 206, 210, 210, 219, 219, 288, 299]}, "(0, 0, ζ)": {"ζ = 0": [-31, -31, 0, 0, 0, 66, 66, 87, 87, 97, 99, 121, 121, 129, 150, 166, 166, 205, 205, 207, 224, 262, 262, 352], "ζ = 1/8*": [-31, -31, 12, 12, 16, 64, 64, 88, 88, 94, 99, 121, 121, 131, 150, 166, 166, 205, 205, 207, 224, 262, 262, 352], "ζ = 1/4*": [-32, -32, 23, 23, 31, 60, 60, 85, 89, 89, 99, 121, 121, 134, 150, 166, 166, 205, 205, 207, 224, 262, 262, 352], "ζ = 3/8*": [-32, -32, 33, 33, 46, 54, 54, 74, 90, 90, 99, 121, 121, 138, 149, 166, 166, 205, 205, 207, 224, 262, 262, 352], "ζ = 1/2": [-32, -32, 38, 38, 50, 50, 57, 64, 90, 90, 99, 121, 121, 139, 149, 166, 166, 205, 205, 207, 224, 262, 262, 352]}}, "density_of_states": {"bin_width_cm-1": 20, "percent_of_modes": [1, 7, 6, 11, 12, 3, 13, 6, 2, 4, 14, 6, 3, 5, 3, 0, 0, 0], "percent_imaginary": 2.5}, "mean_frequency_cm-1": null, "zero_point_energy_meV_per_atom": null, "vibrational_entropy_J_per_K_mol_atoms": null, "isochoric_heat_capacity_J_per_K_mol_atoms": null}, "structure": {"cell": {"a": 4.242, "c": 9.36}, "sites": [["Ba", "1a", 0, 0, 0], ["Ba", "1b", 0.5, 0.5, 0.3331], ["Cu", "2c", 0.5, 0, 0.7016], ["Te", "1a", 0, 0, 0.5314], ["S", "1b", 0.5, 0.5, 0.8347], ["F", "2c", 0.5, 0, 0.1684]], "relaxed_in": "r²SCAN", "starting_structure": "a calculated one from the Open Quantum Materials Database"}, "ground_state": {"method": "r²SCAN", "program": "our DFT code", "energy_above_hull_meV_per_atom": 20, "magnetic_order": "none"}, "notes_on_the_results": {"notes": ["There are imaginary modes at 6 of the 12 wavevectors that were calculated. The lowest calculated mode is 32i cm⁻¹ at Z. It has 81% of its kinetic energy on Cu, and moves the atoms mostly perpendicular to c. Cu moves furthest. So the crystal would distort at 0 K, unless zero-point motion prevents it. Heat can make such a structure stable, which harmonic phonons can't show.", "The sums over the modes don't count as values, since they need every mode to be real. With every imaginary mode, which is 2.5% of all, taken as a real one of the same size, the sums over the zone give a mean frequency of 139 cm⁻¹, a zero-point energy of 25.8 meV per atom, and at 298 K an entropy of 40.8 and a heat capacity of 23.8 J/(K·mol of atoms)."]}, "run_times": {"this_property": ["Our DFT code, r²SCAN single point, 13 runs (8 atoms, 128 k-points): 8 to 24 s each on 4 vCPUs, summing to 3.5 min.", "Our DFT code, r²SCAN single point, 72 runs: from 8 s (16 atoms, 64 k-points) to 35 s (32 atoms, 32 k-points) on 16 vCPUs (AMD EPYC), summing to 24 min.", "Our DFT code, r²SCAN DFPT permittivity and Born charges with their ground state (8 atoms, 100 k-points, further k-points of its own for the field's response): 36 s on 4 vCPUs (AMD EPYC).", "phonopy, phonon spectrum and thermal properties from given force constants (8 atoms): 1 s on 4 vCPUs (AMD EPYC).", "phonopy, phonon density of states from given force constants (8 atoms): 2 s on 4 vCPUs (AMD EPYC).", "phonopy, phonon dispersion from given force constants (8 atoms): 1 s on 4 vCPUs (AMD EPYC).", "Together these used 6.7 vCPU-hours."]}}